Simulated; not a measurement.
{"formula": "NaVSi2O6", "space_group": "C2/c", "property": "magnetocrystalline anisotropy and orbital moments", "method": {"name": "r²SCAN with spin–orbit coupling, in the projected form, by second variation", "program": "dft", "known_error": "Our tests hardly cover such a crystal, and so don't give its error. r²SCAN has no unique form for spins that can tilt. On 60 random magnets with small cells, in the DFT code but with older PAW data and coarser k-meshes, the spin–orbit part in its multicollinear form, which we trust less, differed from the projected form's by a median of 21%, and had the other sign for 6. In the projected form, second variation came within 10% of self-consistent runs for 56 of the 58 of those that had both."}, "notes": ["Spin–orbit coupling is added to the collinear state by second variation. In r²SCAN the spin moments within atomic spheres are V ±1.50 μB. This calculation leaves out the U, so its moments and gap differ from the ground state's. Without spin–orbit coupling, and on a rough k-mesh, the gap is about 1.1 eV.", "The anisotropy is for 0 K, and includes the dipolar energy. We haven't tested the orbital moments against measurements.", "The remaining notes are on the crystal's structure and ground state.", "In our tests on oxides, the gap in r²SCAN with a U missed measured ones by 0.5 eV on average, and was about as often too wide as too narrow.", "r²SCAN+U can choose the wrong magnetic order, or give one to a crystal that really has none."], "caution": "Some of these results are doubtful; see the notes after them.", "structure": {"cell": {"a": 9.657, "b": 8.72, "c": 5.303, "beta": 106.69}, "sites": [["Na", "4e", 0, 0.199, 0.25], ["V", "4e", 0, 0.5935, 0.25], ["Si", "8f", 0.2078, 0.091, 0.7581], ["O", "8f", 0.1165, 0.4189, 0.1479], ["O", "8f", 0.1372, 0.2573, 0.6904], ["O", "8f", 0.1475, 0.01, 0.9852]], "relaxed_in": "r²SCAN+U (U = 1 eV on V)", "starting_structure": "a measured one from the Crystallography Open Database"}, "values": {"anisotropy_constant_MJ_per_m3": 0.0059, "anisotropy_energy_meV_per_magnetic_atom": 0.0039, "hard_axis": "[0.29 0 1]", "direction_is_clear_of_the_known_error": false, "orbital_moments_μB": {"spins along [2 0 −1]": {"V": -0.039}, "spins along b": {"V": -0.039}}}, "ground_state": {"method": "r²SCAN+U", "program": "dft", "energy_above_hull_meV_per_atom": 0, "magnetic_order": "antiferromagnetic"}, "notes_on_the_results": {"notes": ["In the calculated order, spins are opposed in all of the V–V pairs at 3.11 Å. The real crystal's pattern can be another.", "These values may be far off, even in sign, since it is an insulator whose V has 2 of one spin's d orbitals, and none of the other's, over 80% full.", "The easiest direction comes out as [2 0 −1]. Spins along b cost 0.0039 meV per magnetic atom more, and along [0.29 0 1], the hardest, 0.1852. The barrier between the first two is K = 0.0059 MJ/m³, to within about 0.0008 from the k-points and their smearing. K is less than semilocal functionals usually miss by in an insulator, so which direction is easier isn't settled.", "In meV per magnetic atom, the energy along b less that along [2 0 −1] is made of +0.0016 from spin–orbit coupling in second variation and +0.0023 from the dipolar fields between the atoms (without a sample's shape). Half the change in each element's spin–orbit energy is Na +0.0000, V +0.0024, Si −0.0005, O −0.0003. That splits what two elements cause together equally between them, and would add up to the first part if second order were exact.", "Orbital moments are means over a site's atoms, projected on orthogonalised (Löwdin) atomic orbitals, in second variation, and positive where parallel to the atom's spin.", "The dipolar part is summed over the spin density of the run without spin–orbit coupling. It leaves out each atom's field on itself, taking an atom to be all the points that lie nearest to it. With touching spheres as the atoms, it would be +0.0022 meV per magnetic atom, in place of +0.0023.", "In its projected form, r²SCAN sees the spin density only along the direction that is being tested, so a tilt of the spins away from that direction has no exchange field.", "The finest k-mesh has 360 points, with a smearing of 0.05 eV. The directions are compared by their free energies at that smearing. The PAW data and the cutoff, of 594 eV, are the defaults of the DFT code."]}, "run_times": {"this_property": ["r²SCAN single point (20 atoms, 45 k-points, spin-polarised): 64 s on 4 vCPUs (Intel Xeon).", "NumPy and SciPy, dipolar sum over the spin density: 26 s on 4 vCPUs (Intel Xeon).", "r²SCAN single point with force-theorem magnetic anisotropy, continued from the converged state (20 atoms, 45 k-points, 360-point k-mesh for the non-self-consistent bands, spin-polarised): 7.8 min on 4 vCPUs (Intel Xeon).", "Together these used 37 vCPU-minutes."]}}